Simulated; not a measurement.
{"formula": "LiO2", "space_group": "Pbca", "property": "altermagnetism and spin splitting", "method": {"name": "r²SCAN", "program": "dft", "known_error": "Its classing of a given order agreed with a second analysis for all 137 antiferromagnets in our tests, and r²SCAN overstated the largest splitting by 40% in the one metal that we set against photoemission (Yang et al., arXiv:2405.12575)."}, "notes": ["Those differ slightly, which adds to the error of any difference between the runs, and can by itself fail a check.", "These values belong to the calculated collinear order, which may well not be the real one, and another order would have others.", "A mean splitting is over a k-mesh with points where symmetry allows no splitting, which in our tests made it typically 5% too low, and can hide most of a small one.", "The remaining notes are on the crystal's structure and ground state.", "Where the moments lie on non-metals, the gap in r²SCAN can be far narrower than a hybrid functional's.", "r²SCAN can choose the wrong magnetic order, or give one to a crystal that really has none."], "caution": "The crystal's structure or ground state is in some doubt; see the notes after the results.", "structure": {"cell": {"a": 4.797, "b": 4.857, "c": 4.929}, "sites": [["Li", "4a", 0, 0, 0], ["O", "8c", 0.0882, 0.0932, 0.451]], "relaxed_in": "r²SCAN", "starting_structure": "a guess, made by putting other elements into another crystal's structure, and relaxing or resizing it with learned potentials"}, "values": {"is_altermagnet": true, "largest_spin_moment_within_a_sphere_μB": 0.3, "wave_type": "d", "mean_splitting_in_the_top_1_eV_of_filled_states_eV": 0.014, "mean_splitting_in_the_bottom_1_eV_of_empty_states_eV": 0.018, "largest_splitting_in_those_filled_states_eV": 0.088, "is_clearly_below_other_sorts_of_order": false, "best_other_order_less_best_altermagnet_meV_per_magnetic_atom": null}, "ground_state": {"method": "r²SCAN", "program": "dft", "energy_above_hull_meV_per_atom": 79, "magnetic_order": "antiferromagnetic", "kind_of_order_is_decided_in_this_method": false}, "notes_on_the_results": {"notes": ["In the calculated order, spins are parallel out to 2.88 Å, and opposed in all of the O–O pairs at 2.90 Å and in all at 3.05 Å. The real crystal's pattern can be another.", "It is an altermagnet, of d-wave type. No translation or inversion takes one spin's atoms to the other's, but a twofold screw rotation does. So the two spins' bands are split, with a sign that changes across two surfaces through Γ. Of the orders that were searched, the best that isn't an altermagnet came out no higher than it. That compares the best order of each sort on the structure and k-points of the search's rougher runs, and so leaves out what each gains by relaxing. The two oppose about the same shares of the near pairs of spins, so a list of orders by those shares may show them as one. An order that alternates from cell to cell is no altermagnet. For each of the 7 distinct ways to double the cell, the one that is most like this order was also run, with no atom moved from this order's own relaxed structure. The lowest of those, which alternates across the (001) planes, lies within 1 meV per O of it, which is too close to rank.", "The splittings leave out spin–orbit coupling, and are between each band and the same band of the other spin at its k-point. The largest splitting found in the top 1 eV of the filled states is 0.088 eV, between −1.06 and −0.97 eV from the valence top, at a point near k = (0, 0.22, 0.22). Bands are paired in order of energy, which understates a splitting where they cross. Here k is in the reciprocal axes of the conventional cell.", "Its class and wave type belong to the distorted crystal, and can be others in space group Pa-3, with which the relaxation began.", "The remaining notes are on the crystal's structure and ground state.", "The crystal's relaxation began in space group Pa-3 with 12 atoms in the primitive cell, and didn't keep that symmetry.", "Another structure of this formula, one from the Materials Project in space group Pnnm, lies 39 meV per atom below the crystal.", "The magnetic order is undecided, since the lowest states are too close to rank with confidence."]}, "run_times": {"this_property": ["r²SCAN single point, 6 runs (spin-polarised): from 7 s (12 atoms, 256 k-points) to 21 s (24 atoms, 128 k-points) on 16 vCPUs (AMD EPYC), summing to 85 s.", "r²SCAN single point, 2 runs (24 atoms, 128 k-points, spin-polarised): 42 to 45 s each on 16 vCPUs (AMD EPYC).", "Together these used 46 vCPU-minutes."]}}